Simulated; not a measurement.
{"subject": "Segregation of O as an interstitial to the coincidence interface of NiAl(110) with N-terminated wurtzite AlN(000-1)", "series": ["Guests as interstitials at the coincidence interface of NiAl(110) with N-terminated wurtzite AlN(000-1), in which the guest changes", "O as an interstitial at the interfaces of NiAl (CsCl type), in which the other material or the faces that meet changes"], "method": "Plane-wave PAW r²SCAN, at a cutoff of 540 eV, with no spin–orbit coupling, zero-point energy or entropy. The periodic cell has 196 sites and one guest for every 0.93 nm² of the interface, 8.1 Å from its images. Its size is fixed, and its second interface, whose atoms are held, is 14.2 Å away across the NiAl. The learned potential PET-MAD proposed forms at the interface from 66 starts. r²SCAN relaxed 9 of those forms, mostly the likeliest to be lowest. The perfect crystal, in a cell of 128 sites, was searched likewise. The potential also started the guest on the host's sites, with that atom pushed into a hole or onto the face, and in further holes. Forms that DFT found lower from those are included. Throughout, the perfect crystal included, the guest is an added atom. It may prefer another sort of site, which isn't compared here. A guest beside a vacancy wasn't tried, and a large one may lie lower there. Nor was it tried on the sites of the AlN or inside that, where it may lie lower. Relaxations ran to 0.015 eV/Å, looser than the program's default, on 4 k-points with a Gaussian smearing of 0.25 eV. Each energy is a single point on 26 k-points, at a smearing of 0.15 eV, with a search for lower electronic states, extrapolated to no smearing. In those the program solves a few k-points and interpolates to the rest, which isn't its default, and the search's trials take a coarser mesh. The other cells' meshes are about as dense. The other methods are such single points on r²SCAN's lowest structures, scaled to their own volume of NiAl: PBEsol (510 eV, lengths × 0.9993) and RPBE (510 eV, lengths × 1.0186). Neighbours are an element's atoms up to 1.25 times as far as its nearest. A segregation energy is a form's energy less that of the guest's lowest form in the perfect crystal, so a negative one means that the interface binds it. Whether the guest would dissolve or precipitate isn't tested.", "known_errors": "In our tests on 6 cases at interfaces, twice the area moved the lowest segregation energy by 0.04 eV on average (8% of the mean size, and at most 0.11 eV), and the change in the work of separation by 0.07 eV on average (8% of the mean size, and at most 0.18 eV). Harder searches on other potentials found a form over 0.05 eV lower, in the bulk or at the interface, in none of 20 random cases, and on the faces in 4 of 20. None of those tests had a compound wire or SiO2. An added guest in a conducting compound has many forms. ", "lab_check": "Too few measurements could be compared to pass or fail our segregation energies at interfaces. Against the only one, a loosely measured enthalpy at Al's interface with Al₂O₃, r²SCAN bound the guest too weakly, by 57% of the measured size.", "clean_interface": {"method": "r²SCAN", "surface_cells_of_wire_and_partner": [8, 11], "angle_between_their_shortest_lattice_vectors_deg": 12.4, "wire_strain_percent": 0, "partner_principal_strains_percent": [3.7, -2.7], "wire_thickness_A": 14.2, "partner_thickness_A": 10.3, "wire_atoms_in_a_full_layer": 16, "wire_atoms_added_at_the_interface": -4, "wires_outer_layers": [{"atoms": 12, "spacing_from_the_partners_first_layer_A": 1.84}], "pairs_across_the_interface": {"Al-Al": {"shortest_A": 2.65, "within_2.9_A": {"pairs_per_nm2": 6.5, "mean_A": 2.77}}, "Al-N": {"shortest_A": 1.88, "within_2.3_A": {"pairs_per_nm2": 7.5, "mean_A": 1.94}}, "Ni-Al": {"shortest_A": 2.72, "within_2.94_A": {"pairs_per_nm2": 5.4, "mean_A": 2.83}}, "Ni-N": {"shortest_A": 1.98, "within_2.34_A": {"pairs_per_nm2": 5.4, "mean_A": 2.03}}}, "work_of_separation_J_m2": 3.96, "parted_face": "The faces keep the interface's own arrangement or number of atoms, so they aren't both perfect.", "work_of_adhesion_against_a_perfect_face_J_m2": 3.44, "work_of_parting_one_layer_within_the_wire_J_m2": 3.42, "found_by": "learned potentials' searches over translations and the number of the wire's formula units, with the lowest forms relaxed in r²SCAN. The orientation and termination were chosen, and the interface was kept sharp.", "antisites": "The clean interface already has Ni on a site of the crystal's Al (2.8 Å from the plane). Sites here are named by their atoms in the clean cell. So a guest or vacancy in such an atom's place is really on the other sublattice, and its binding includes that antisite's removal, while the other element in its place restores the crystal's order."}, "in_the_perfect_crystal": [{"form": "interstitial", "r²SCAN": {"nearest_site_of_the_clean_cell_A": 1.59, "guest_to_neighbours_A": {"Al": [1.77, 1.77], "Ni": [1.92, 1.92]}, "guest_Voronoi_volume_A3": 8.4, "largest_move_of_the_host_A": 0.33, "guest_Bader_charge_e": -1.6}}], "at_the_interface": [{"form": "interstitial, with an atom of Ni pushed out of its site, 1.2 Å from the plane", "such_places_per_nm2": 1.08, "r²SCAN": {"site_without_the_guest": {"neighbours": "1 N at a mean 2.14 Å, 7 Al at a mean 2.53 Å and 3 Ni at a mean 2.78 Å", "Voronoi_volume_A3": 12.1}, "guest_to_the_pushed_atom_A": 3.62, "guest_off_that_site_A": 1.71, "guest_to_neighbours_A": {"Al": [1.79, 1.81, 1.82]}, "guest_Voronoi_volume_A3": 11.9, "largest_move_of_the_host_but_for_the_pushed_atom_A": 0.49, "guest_Bader_charge_e": -1.79, "segregation_energy_eV": -3.0}}, {"form": "interstitial, 1.2 Å from the plane", "such_places_per_nm2": 1.08, "r²SCAN": {"nearest_site_of_the_clean_cell_A": 1.83, "guest_to_neighbours_A": {"Al": [1.78, 1.8, 1.82]}, "guest_Voronoi_volume_A3": 12.1, "largest_move_of_the_host_A": 0.65, "guest_Bader_charge_e": -1.78, "segregation_energy_eV": -2.86}}, {"form": "interstitial, 1.2 Å from the plane", "such_places_per_nm2": 1.08, "r²SCAN": {"nearest_site_of_the_clean_cell_A": 1.81, "guest_to_neighbours_A": {"Al": [1.79, 1.79, 1.82]}, "guest_Voronoi_volume_A3": 11.7, "largest_move_of_the_host_A": 1.44, "guest_Bader_charge_e": -1.78, "segregation_energy_eV": -2.82}}, {"form": "interstitial, 1.8 Å from the plane", "such_places_per_nm2": 1.08, "r²SCAN": {"nearest_site_of_the_clean_cell_A": 1.84, "guest_to_neighbours_A": {"Al": [1.84, 1.87, 1.93], "Ni": [2.07]}, "guest_Voronoi_volume_A3": 12.0, "largest_move_of_the_host_A": 0.24, "guest_Bader_charge_e": -1.72, "segregation_energy_eV": -2.52}}, {"form": "interstitial, 1.7 Å from the plane", "such_places_per_nm2": 1.08, "r²SCAN": {"nearest_site_of_the_clean_cell_A": 1.85, "guest_to_neighbours_A": {"Al": [1.83, 1.91, 1.92], "Ni": [2.05]}, "guest_Voronoi_volume_A3": 12.2, "largest_move_of_the_host_A": 0.17, "guest_Bader_charge_e": -1.69, "segregation_energy_eV": -2.45}}, {"form": "interstitial, 1.4 Å from the plane", "such_places_per_nm2": 1.08, "r²SCAN": {"nearest_site_of_the_clean_cell_A": 1.7, "guest_to_neighbours_A": {"Al": [1.82, 1.83, 1.96], "Ni": [2.07]}, "guest_Voronoi_volume_A3": 10.7, "largest_move_of_the_host_A": 0.38, "guest_Bader_charge_e": -1.72, "segregation_energy_eV": -2.43}}], "lowest_form": {"segregation_energy_eV": {"r²SCAN": -3.0, "PBEsol": -2.75, "RPBE": -2.78}, "agreement": "The methods agree on the sign. In r²SCAN, PBEsol and RPBE the interface binds the guest. They span 0.25 eV, or 8% of the largest."}, "structure": {"about": "The lowest form at the interface, relaxed in r²SCAN, in Å, from the guest outwards. The interface is normal to z.", "cell": [[0.0, 8.099, 0.0], [-11.454, 0.0, 0.0], [0.233, -0.344, 24.457]], "atoms": "O 0.00 0.00 0.00; Al 0.14 -0.07 -1.78; Al -0.47 1.72 0.30; Al 0.16 -1.78 0.31; N 0.18 -1.54 2.18; N -0.84 1.47 2.16; Al -1.20 -0.31 2.64; Ni 1.54 1.95 -1.76; Ni -1.39 -2.12 -1.72; Al 2.64 1.51 0.36; Ni -1.41 2.03 -1.88; Ni 1.59 -2.25 -1.60; N 2.27 0.79 2.11; Al -2.76 -1.61 0.25; Al -2.75 0.03 -1.79; Al 1.90 -0.97 2.70; Al 3.05 -0.22 -1.66; Al 0.89 1.94 2.76; Ni -2.88 2.19 0.06; N -2.93 -0.84 1.98; Ni 1.42 3.64 0.24; Ni -1.28 -0.14 -3.72; Al 3.12 -2.40 0.31; Ni -1.52 -3.68 0.26; Ni 1.62 -0.11 -3.67; Al 0.13 1.93 -3.76; Al 0.16 -2.14 -3.68; Al -0.18 -3.28 2.74; Al 0.03 3.95 -1.65; Al -2.28 2.64 2.59; N 1.20 3.68 2.22; N 3.24 -2.19 2.17; N -1.94 -3.69 2.18; Ni 4.70 -0.04 0.23; N -1.25 -0.33 4.55; Ni -4.13 -2.05 -1.65; N -4.08 2.16 1.87; Al -3.31 -2.55 2.72; Ni -4.18 1.87 -1.99; Al 4.02 1.20 2.73; Ni 4.41 1.79 -1.68; Al -4.35 0.38 2.55; N 0.85 1.88 4.63; N 1.89 -1.03 4.61; Al -2.72 1.91 -3.87; Al -2.75 -2.13 -3.74; Al 3.01 1.91 -3.72; Al -2.94 3.94 -1.62; Al 3.06 3.87 -1.68; Al 3.03 -2.15 -3.66; Ni 4.56 -2.18 -1.57; Al 0.13 -1.51 5.15; Al -0.91 1.43 5.13; Ni 4.28 3.36 0.29; Ni -1.34 3.97 -3.71; Al -5.24 2.00 0.16; Ni 1.58 3.95 -3.67; Al 2.92 -3.96 2.73; Ni -4.18 -0.12 -3.78; N -0.20 -3.28 4.63; N 4.30 2.98 2.23; Al 2.23 0.71 5.20; N -2.30 2.61 4.52; N 5.33 -0.01 2.10; Al 0.17 -0.10 -5.74; Ni 4.42 -0.12 -3.75; Al -5.54 -0.13 -1.75; Al 4.99 -1.74 2.70; Al -2.99 -0.77 5.14; Al -5.40 -2.89 0.22; N 3.98 1.15 4.62; N -5.07 -2.92 2.09; N -3.33 -2.53 4.59; Ni -1.26 -2.15 -5.70; Ni -1.25 1.93 -5.82; N -4.35 0.40 4.48; Ni 1.59 1.95 -5.75; Ni 1.60 -2.14 -5.70; Al -2.69 -0.11 -5.77; Al 1.18 3.65 5.19; Al 2.99 -0.10 -5.75; Al 3.26 -2.23 5.18; Al -1.95 -3.74 5.15; N 2.93 -3.99 4.64; Ni -4.18 3.92 -3.74; Al -4.02 2.15 5.13; Al -5.40 3.41 2.66; Ni -5.56 3.82 -1.65; Al 0.16 3.95 -5.72; Ni 4.45 3.93 -3.70; Al -5.59 -2.18 -3.67; N 5.01 -1.80 4.59; Al -5.64 1.93 -3.78; N 0.11 -1.49 7.05; N -0.93 1.45 7.04; Al 4.31 2.92 5.16; Ni -4.18 -2.11 -5.72; Ni -4.17 1.91 -5.82; Al 5.36 -0.03 5.15; N 2.21 0.73 7.09; Al -2.73 3.95 -5.76; Ni 4.42 1.92 -5.78; Ni 4.44 -2.11 -5.72; Al 3.03 3.96 -5.72; N -3.02 -0.76 7.04; Al -1.28 -0.31 7.60; N -5.38 3.36 4.56; Al -5.07 -2.99 5.17; Al 1.85 -1.04 7.61; Ni -1.25 -0.09 -7.81; Al 0.81 1.91 7.65; Ni 1.58 -0.09 -7.81; Al 0.17 -2.11 -7.73; Al 0.17 1.94 -7.78; Al -5.60 -0.10 -5.77; N 1.15 3.66 7.08; N 3.25 -2.22 7.08; N -1.97 -3.71 7.05; Al -0.23 -3.25 7.65; Al -2.31 2.63 7.61; N -4.05 2.17 7.03; Al -2.69 -2.11 -7.73; Al -2.69 1.93 -7.79; Al 3.01 1.94 -7.78; Al 3.02 -2.11 -7.75; Al -3.33 -2.52 7.64; Al 3.96 1.17 7.67; N 4.28 2.92 7.06; Ni -4.12 -0.09 -7.78; Ni -1.27 3.97 -7.75; Al -4.38 0.43 7.66; Ni 1.59 3.96 -7.75; N 5.34 -0.02 7.06; Al -5.59 3.95 -5.77; Ni 4.44 -0.09 -7.79; Al 2.90 -4.00 7.63; N -5.08 -2.97 7.06; Al 5.00 -1.78 7.64; N -1.30 -0.34 9.49; Ni -4.13 3.96 -7.80; N 1.83 -1.08 9.50; Al -5.57 1.94 -7.79; Al -5.57 -2.12 -7.75; N 0.80 1.87 9.57; Ni 4.45 3.95 -7.79; Al 0.16 -0.07 -9.88; Al -5.43 3.36 7.61; Ni -1.26 -2.12 -9.72; Ni -1.25 1.97 -9.79; Ni 1.59 1.97 -9.77; Ni 1.58 -2.10 -9.76; N -0.24 -3.27 9.56; N -2.31 2.58 9.51; Al -2.65 -0.08 -9.84; Al 0.08 -1.49 10.10; Al -0.95 1.39 10.10; Al 3.01 -0.07 -9.83; Al 2.18 0.66 10.16; N 3.93 1.14 9.59; N -3.33 -2.56 9.56; N -4.40 0.41 9.56; Al 0.16 3.98 -9.79; Al -3.02 -0.79 10.20; N 2.87 -4.02 9.53; Ni -4.08 -2.10 -9.73; Al 3.23 -2.25 10.03; Ni -4.10 1.92 -9.79; Ni 4.46 1.94 -9.77; Al 1.14 3.63 10.23; N 5.00 -1.82 9.54; Ni 4.48 -2.10 -9.76; Al -2.70 3.97 -9.84; Al 3.04 3.98 -9.80; Al -1.97 -3.79 10.20; Al -4.06 2.18 10.14; Al -5.53 -0.08 -9.79; Al 4.27 2.92 10.18; N -5.45 3.32 9.49; Al 5.32 -0.08 10.23; Al -5.07 -3.06 10.11; Al 0.17 -2.10 -11.75; Al -5.54 3.97 -9.84; Al 0.21 1.98 -11.83; Ni 1.63 -0.04 -11.95; Ni -1.21 -0.05 -12.06; Al -2.67 -2.09 -11.77; Al -2.67 1.95 -11.80; Al 3.06 -2.09 -11.71; Al 3.05 1.97 -11.79; Ni -4.05 -0.09 -11.81; Ni 1.57 4.00 -11.79; Ni -1.28 3.99 -11.84; Ni 4.52 -0.06 -11.77; Al -5.52 -2.09 -11.72; Al -5.56 1.94 -11.77; Ni -4.12 3.94 -11.98; Ni 4.47 3.97 -11.86"}, "run_times": ["relaxations with the learned potential PET-MAD, which propose the guest's sites, 2 runs (128 to 196 atoms): 197 to 620 s each on 16 vCPUs (AMD EPYC).", "r²SCAN relaxation, 19 runs (128 to 197 atoms): 140 to 811 s each on 8 vCPUs (AMD EPYC, AMD EPYC 9755, Intel Xeon).", "r²SCAN single point, with a search for lower electronic states, in the DFT code, 2 runs (128 to 197 atoms): 41 to 48 s each on one H100.", "r²SCAN single point, with a search for lower electronic states, in the DFT code (129 atoms): 42 s on one H200.", "PBEsol stresses of the perfect crystal, for its lattice, in the DFT code (2 atoms): 5 s on 16 vCPUs (AMD EPYC).", "PBEsol single point, with a search for lower electronic states, in the DFT code, 2 runs (128 to 129 atoms): 19 to 24 s each on one H200.", "RPBE stresses of the perfect crystal, for its lattice, in the DFT code (2 atoms): 7 s on 16 vCPUs (AMD EPYC).", "RPBE single point, with a search for lower electronic states, in the DFT code (129 atoms): 21 s on one H200.", "RPBE single point, with a search for lower electronic states, in the DFT code, 2 runs (128 to 197 atoms): 23 to 28 s each on one H100.", "r²SCAN single point, with a search for lower electronic states, in the DFT code, 6 runs (196 to 197 atoms): 666 to 2,140 s each on 16 vCPUs (AMD EPYC, AMD EPYC 9755, Intel Xeon).", "PBEsol single point, with a search for lower electronic states, in the DFT code (197 atoms): 26 s on one H100.", "PBEsol single point, with a search for lower electronic states, in the DFT code (196 atoms): 327 s on 16 vCPUs (AMD EPYC).", "RPBE single point, with a search for lower electronic states, in the DFT code (196 atoms): 629 s on 16 vCPUs (AMD EPYC)."]}